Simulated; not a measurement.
{"formula": "Tl4MnPu3O12", "space_group": "Im-3m", "property": "effective masses", "method": {"name": "r²SCAN without spin–orbit coupling or phonons, as the bare bands' conductivity masses, averaged over each edge's carriers at 300 K", "program": "The DFT code and BoltzTraP2 26.3.1", "known_error": "We have no test on magnets or on bands as narrow as its electrons', whose masses depend strongly on the functional, and whose real carriers often hop as small polarons."}, "notes": ["The distance to the next band is the least at one k-point, among the states within 0.1 eV of the edge.", "A density-of-states mass is that of one band with both spins which would hold as many carriers.", "The moments are held in their order, which a real crystal may have lost at 300 K. Another order, even of nearly the same energy, can halve or double a heavy mass.", "The calculated cell is nearly 4 copies of a smaller one. That folds the bands, so the next band can be the same one, brought from another wavevector.", "In reality an actinide's 5f bands are much changed by spin–orbit coupling and by correlation, which are left out, so the figures for any edge that is made of them are only a rough guide.", "The remaining notes are on the crystal's structure and ground state.", "A partly filled 5f shell has several states in r²SCAN, and a calculation can end in one that is up to 0.1 eV per atom above the lowest, with another gap and another ranking of the magnetic orders.", "r²SCAN puts the filled 5f levels of plutonium too high and the empty ones too low, so the real gap may be much wider than r²SCAN's, as it was by 1.5 to 2 eV in our tests of three dioxides.", "The ground state's two gaps alone don't show whether spin–orbit coupling has inverted the bands.", "With spin–orbit coupling a gap in r²SCAN is usually too narrow, unless the bands are inverted, so it needn't be nearer the real one than the gap without.", "r²SCAN can choose the wrong magnetic order, or give one to a crystal that really has none."], "caution": "Some of these results are doubtful; see the notes after them.", "values": {"electron_mass_mₑ": 3.4, "electron_density_of_states_mass_mₑ": 7.3, "effective_density_of_conduction_states_at_300_K_per_cm3": 5e+20, "distance_to_the_next_conduction_band_of_its_spin_eV": 0.0, "distance_to_the_conduction_bottom_of_the_other_spin_eV": 1.17, "hole_mass_mₑ": 1.4, "hole_density_of_states_mass_mₑ": 1.3, "effective_density_of_valence_states_at_300_K_per_cm3": 3.7e+19, "distance_to_the_next_valence_band_of_its_spin_eV": 0.2, "distance_to_the_valence_top_of_the_other_spin_eV": 0.5}, "structure": {"cell": {"a": 8.475}, "sites": [["Tl", "8c", 0.25, 0.25, 0.25], ["Mn", "2a", 0, 0, 0], ["Pu", "6b", 0, 0.5, 0.5], ["O", "12d", 0.25, 0, 0.5], ["O", "12e", 0.267, 0, 0]], "relaxed_in": "r²SCAN", "starting_structure": "a calculated one from the Alexandria database"}, "ground_state": {"method": "r²SCAN", "program": "dft", "energy_above_hull_meV_per_atom": 175, "magnetic_order": "ferromagnetic"}, "notes_on_the_results": {"notes": ["Spin–orbit coupling, which is left out, takes much of r²SCAN's gap, so the real masses may be far from these, and even several times lighter.", "The gap of these bands, 0.38 eV, is well under HSE06's, 1.56, so their edges may be other states than the real ones, or have other shapes.", "The real crystal may be a metal, without these band edges.", "The remaining notes are on the crystal's structure and ground state.", "The ground state's moments on plutonium are the spins alone, without the orbital moments that spin–orbit coupling brings. The real moments on plutonium, and their order, may be quite different, or they may vanish."]}, "run_times": {"this_property": ["r²SCAN single point with band energies, 7 runs (20 atoms, 256 k-points, spin-polarised): from 34 s (bands at 16 k-points) to 2.0 min (bands at 320 k-points) on 16 vCPUs (Intel Xeon), summing to 9.5 min.", "BoltzTraP2, band interpolation and Boltzmann transport (20 atoms, 12 bands, 369 irreducible k-points): 14 s on 4 vCPUs (Intel Xeon).", "Together these used 2.6 vCPU-hours."]}}